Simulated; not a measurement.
{"formula": "Cu2HgGeS4", "space_group": "I-42m", "property": "Raman spectrum", "method": {"name": "harmonic modes at Γ, from force constants, Born charges and Raman tensors by perturbation theory in r²SCAN, with Placzek's formula for a powder's areas at 532 nm and 300 K, off resonance", "program": "The DFT code, with our own scripts for the modes, their symmetries and their areas", "known_error": "In our tests on 40 insulators, half of 110 measured Raman lines were met within 1.4%, and nine in ten within 7%."}, "notes": ["Strongest means of largest area. Widths aren't calculated, and a narrow line may stand taller.", "Stability away from Γ wasn't calculated.", "The values leave out spin–orbit coupling.", "The remaining notes are on the crystal's structure and ground state.", "The ground state's two gaps alone don't show whether spin–orbit coupling has inverted the bands.", "r²SCAN puts Cu's and Ag's filled d levels too high, so such a compound's gap is typically 0.6 to 1.1 eV too narrow, and can close."], "caution": "Some of these results are doubtful; see the notes after them.", "structure": {"cell": {"a": 5.507, "c": 10.494}, "sites": [["Cu", "4d", 0, 0.5, 0.25], ["Hg", "2a", 0, 0, 0], ["Ge", "2b", 0, 0, 0.5], ["S", "8i", 0.2251, 0.2251, 0.365]], "relaxed_in": "r²SCAN", "starting_structure": "a measured one from the Crystallography Open Database"}, "values": {"lines_allowed_by_symmetry": 14, "strongest_line_cm-1": null, "strongest_line_percent_of_area": null, "strongest_line_efficiency_1e-9_per_cm_per_sr": null, "total_efficiency_1e-9_per_cm_per_sr": null, "lines": [{"frequency_cm-1": 44, "symmetry": "E", "area_percent_of_strongest": null, "kinetic_energy_and_motion": "Hg 48%, Cu 37%"}, {"frequency_cm-1": 54, "symmetry": "B2", "area_percent_of_strongest": null, "kinetic_energy_and_motion": "Hg 57%, Ge 22%"}, {"frequency_cm-1": 144, "symmetry": "E", "area_percent_of_strongest": null, "kinetic_energy_and_motion": "Cu 49%, Ge 24%, S 16%"}, {"frequency_cm-1": 240, "symmetry": "E", "area_percent_of_strongest": null, "kinetic_energy_and_motion": "S 73%; stretches Cu–S"}, {"frequency_cm-1": 259, "symmetry": "E", "area_percent_of_strongest": null, "kinetic_energy_and_motion": "S 87%; stretches Cu–S"}, {"frequency_cm-1": 261, "symmetry": "B2", "area_percent_of_strongest": null, "kinetic_energy_and_motion": "S 78%, Ge 18%"}, {"frequency_cm-1": 283, "symmetry": "A1", "area_percent_of_strongest": null, "kinetic_energy_and_motion": "S 100%"}, {"frequency_cm-1": 333, "symmetry": "A1", "area_percent_of_strongest": null, "kinetic_energy_and_motion": "S 100%; stretches Ge–S"}, {"frequency_cm-1": 351, "symmetry": "E", "area_percent_of_strongest": null, "kinetic_energy_and_motion": "S 74%, Ge 25%; stretches Ge–S"}, {"frequency_cm-1": 373, "symmetry": "B2", "area_percent_of_strongest": null, "kinetic_energy_and_motion": "S 71%, Ge 29%; stretches Ge–S"}], "other_lines_cm-1": [79, 106, 148, 291], "optical_modes_by_where_symmetry_allows_them": {"Raman": "2A1 + 2B1", "Raman and infrared": "4B2 + 6E", "neither Raman nor infrared": "A2"}, "mean_electronic_permittivity": 10.54}, "ground_state": {"method": "r²SCAN", "program": "dft", "energy_above_hull_meV_per_atom": 0, "magnetic_order": "none"}, "notes_on_the_results": {"notes": ["Of the 14 lines, 10 are described in full.", "In r²SCAN the least direct gap is only 0.31 eV, which is too small for us to rely on a response of third order. So the lines' areas are unsettled, and nothing that rests on them counts as a value.", "Its lines under 50 cm⁻¹ aren't counted among the strongest, in the shares or in the efficiencies. They lie close to the laser's own line, and their areas go nearly as the inverse square of an unsure frequency. As calculated, and in percent of the strongest line above 50 cm⁻¹, the area is under 1 at 44 cm⁻¹.", "By the unsettled areas, the line of largest area above 50 cm⁻¹, at 333 cm⁻¹ and of symmetry A1, has an efficiency of 65686 × 10⁻⁹ per cm and steradian, and 53% of the area of all the transverse lines above 50 cm⁻¹. Together, they have 123497 in the same unit.", "With a least direct gap of only 0.31 eV in r²SCAN, the Raman strengths are rough, and in our test a gap of 1.2 eV gave ZnO the wrong strongest line. They grow fast as a gap narrows, so any error in the gap shows in them, and a laser of 2.33 eV that is near the real gap, or above it, gives other strengths, by resonance.", "Polar modes are given at their transverse frequencies, with only the Raman area that is scattered near those. Their longitudinal and oblique waves scatter at other frequencies, up to 381 cm⁻¹, and are left out of the lines, the total and the shares."]}, "run_times": {"this_property": ["r²SCAN DFPT Γ-point phonons, permittivity and Born charges with their ground state (8 atoms, 245 k-points, 2,400-point k-mesh for the field's response in a reduced basis): 12 min on 16 vCPUs (AMD EPYC).", "r²SCAN DFPT Raman tensors and χ⁽²⁾ with their ground state (8 atoms, 4×4×4 k-mesh, 1,200-point k-mesh for the field's response in a reduced basis): 81 min on 16 vCPUs (AMD EPYC).", "Together these used 25 vCPU-hours."]}}